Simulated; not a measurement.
{"formula": "Ho2O2(SO4)", "space_group": "C2/c", "property": "relaxed structure and formation energy", "method": {"name": "r²SCAN", "program": "our DFT code", "known_error": "On compounds of trivalent lanthanides with 4f in the core in our tests, it missed measured volumes by 1.5% and five formation enthalpies by 0.1 eV per atom on average. Its competing phases and elements may have used one too. Put on one zero, their energies agreed within 0.13 meV per atom in nine of ten, but about one magnetic run in fifty ended in another state."}, "notes": ["A learned potential took the relaxation's first steps, and DFT finished it. No distortion of lower symmetry was looked for, except any that an order of spins or orbitals brings, so the crystal may be unstable against one.", "The hull is built from a list of measured and predicted phases of these elements, in the same method. Most of those were relaxed by a learned potential and then loosely by DFT, which in a few left the potential's cell as it was.", "A label such as O1 counts that element's sites, in the structure's order.", "Ho is calculated as trivalent, with its 4f electrons held in the core, so their moment and levels are left out. Its PAW file is pslibrary's, regenerated with an added f projector that was set by agreement with VASP.", "Holding 4f in the core leaves false steps in formation energy from one lanthanide to the next. In our tests against measurement, and relative to La₂O₃, the sesquioxides in plain r²SCAN are bound too weakly by 0.4 eV for each Pr, 0.25 for Nd and 0.1 for Sm, and too strongly by up to 0.1 for Tb to Er and 0.2 for Tm. Gd's and Lu's, with 4f in the valence, are 0.15 and 0.2 too weak on that scale. The steps are smaller in alloys. The energy above the hull mostly cancels these steps. A frozen 4f shell overstates the lanthanides' contraction. In our r²SCAN tests against measured cells, insulators' volumes were typically 2% too large with Pr or Nd and 1 to 2% too small with Dy to Tm, against 0.5% too large with Y, La or Lu.", "The gap in r²SCAN is usually too narrow, but the 4f levels that are left out, above all Pr's and Tb's, can really lie inside a wide gap, and make the real one narrower still."], "structure": {"cell": {"a": 13.266, "b": 4.13, "c": 7.959, "beta": 108.04}, "sites": [["Ho", "8f", 0.1718, 0.0098, 0.0847], ["S", "4e", 0, 0.4449, 0.25], ["O", "8f", 0.0003, 0.2313, 0.4007], ["O", "8f", 0.0957, 0.3537, 0.7989], ["O", "8f", 0.245, 0.4801, 0.6229]], "relaxed_in": "r²SCAN", "before_relaxation": {"source": "a calculated one from the Open Quantum Materials Database", "space_group": "C2/c", "cell": {"a": 13.237, "b": 4.124, "c": 7.961, "beta": 107.84}, "sites": [["Ho", "8f", 0.1717, 0.0106, 0.0853], ["S", "4e", 0, 0.4436, 0.25], ["O", "8f", 0.0008, 0.229, 0.4014], ["O", "8f", 0.0963, 0.355, 0.7978], ["O", "8f", 0.245, 0.4803, 0.6226]]}}, "values": {"formation_energy_eV_per_atom": -2.985, "energy_above_hull_meV_per_atom": 0, "band_gap_eV": 6.08, "gap_is_direct": false, "least_direct_gap_eV": 6.16, "density_g_per_cm3": 7.34, "volume_Å3_per_atom": 11.52, "magnetic_order_without_4f_moments": "none", "dimensions_of_bonding": 3, "is_polar": false, "nearest_neighbours_Å": {"S–O": 1.47, "Ho–O": 2.22}, "neighbours": {"Ho": "8 O at 2.22 to 2.69 Å [1 more O at 2.99 Å]", "S": "4 O (2 at 1.47 and 2 at 1.49 Å)", "O1": "1 S at 1.49 Å and 2 Ho at 2.50 Å", "O2": "1 S at 1.47 Å and 2 Ho at 2.61 and 2.69 Å", "O3": "4 Ho at 2.22 to 2.30 Å"}, "shortest_distances_of_other_pairs_Å": {"Ho–Ho": 3.43}, "lowest_mixture_of_other_formulas": [{"formula": "Ho2(SO4)3", "space_group": "R-3c", "share_of_atoms": 0.63, "formation_energy_eV_per_atom": -2.338, "structure_is_from": "the Materials Project"}, {"formula": "Ho2O3", "space_group": "Ia-3", "share_of_atoms": 0.37, "formation_energy_eV_per_atom": -3.946, "structure_is_from": "the Materials Project"}], "energy_above_that_mixture_meV_per_atom": -52}, "notes_on_the_results": {"notes": ["Through its 8 O, Ho shares edges with 7 Ho, and corners with 2 Ho and 4 S. Through its 4 O, S shares corners with 8 Ho.", "The formation energy is relative to hcp Ho (taken without spin, though weak 5d moments would lower that metal by about 20 meV per atom in r²SCAN with 4f frozen), orthorhombic S₈ and O₂ molecules.", "Learned potentials relaxed some other structures of this formula and put them higher, and DFT didn't calculate them. The nearest is in space group I-42m, and is estimated to lie about 60 meV per atom higher.", "The relaxed crystal is itself among the listed phases, one built by analogy with a form of La₂SO₆.", "No moments survive from a start with parallel spins.", "The band gap is indirect, from a point near k = (0.48, 0.23, −0.45) to Γ. The least direct gap lies at Γ. Here k is in the reciprocal axes of the conventional cell."]}, "run_times": {"relaxation_and_ground_state": ["The learned potential PET-OMat, first guess at the structure, which DFT may not use (18 atoms): 9 s on 4 vCPUs (AMD EPYC).", "Our DFT code, r²SCAN single point (18 atoms, 60 k-points, spin-polarised): 16 s on 4 vCPUs (AMD EPYC).", "Our DFT code, r²SCAN single point (18 atoms, 200 k-points): 10 s on 16 vCPUs (AMD EPYC).", "Our DFT code, r²SCAN relaxation (18 atoms, 60 k-points, 6 steps): 8 s on 16 vCPUs (AMD EPYC).", "Our DFT code, r²SCAN single point with band energies (18 atoms, 60 k-points, bands at 89 k-points): 8 s on 16 vCPUs (AMD EPYC).", "Our DFT code, r²SCAN single point with band energies (18 atoms, 60 k-points, bands at 20 k-points): 13 s on 4 vCPUs (AMD EPYC).", "Together these used 9.5 vCPU-minutes."]}}